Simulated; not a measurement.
{"formula": "C4H10N4Si", "space_group": "P2_1", "property": "effective masses", "method": {"name": "r²SCAN+rVV10 without spin–orbit coupling or phonons, as the bare bands' conductivity masses, averaged over each edge's carriers at 300 K", "program": "The DFT code and BoltzTraP2 26.3.1"}, "notes": ["A carrier's mass is the harmonic mean over directions.", "The distance to the next band is the least at one k-point, among the states within 0.1 eV of the edge.", "Values are capped at 50 mₑ. A heavier mass is only rough, and the interpolation's noise can make it far too light.", "Coordinates of k are in the reciprocal axes of the conventional cell.", "The remaining notes are on the crystal's structure and ground state.", "In a crystal of molecules, the gap in r²SCAN+rVV10 was typically 35 to 45% narrower than by G₀W₀ in our tests."], "caution": "Some of these results are doubtful; see the notes after them.", "structure": {"cell": {"a": 5.889, "b": 10.389, "c": 6.333, "beta": 104.61}, "sites": [["Si", "2a", 0.0648, -0.0021, 0.1986], ["C", "2a", 0.0807, 0.3439, 0.7688], ["C", "2a", 0.1077, 0.644, 0.7802], ["C", "2a", 0.2065, -0.0009, 0.9688], ["C", "2a", 0.4523, 0.915, 0.5547], ["N", "2a", 0.3146, 0.0064, 0.4387], ["N", "2a", 0.3709, 0.4687, 0.3024], ["N", "2a", 0.4023, 0.5969, 0.3329], ["N", "2a", 0.4117, 0.1207, 0.5135], ["H", "2a", -0.0016, 0.2306, 0.2225], ["H", "2a", 0.036, 0.7618, 0.2327], ["H", "2a", 0.141, 0.3414, 0.6193], ["H", "2a", 0.0736, -0.0058, 0.8138], ["H", "2a", 0.1683, 0.6419, 0.6308], ["H", "2a", 0.2331, 0.3321, 0.9075], ["H", "2a", 0.2595, 0.6499, 0.9207], ["H", "2a", 0.323, 0.9162, 0.9796], ["H", "2a", 0.3105, 0.0862, -0.0298], ["H", "2a", 0.4236, 0.813, 0.5319]], "relaxed_in": "r²SCAN+rVV10", "starting_structure": "a measured one from the Crystallography Open Database"}, "values": {"electron_mass_mₑ": 14, "electron_masses_by_direction_mₑ": {"along b": 5.5, "at 8° from [101]": 33, "at 13° from [10−1]": "over 50"}, "electron_density_of_states_mass_mₑ": 17, "effective_density_of_conduction_states_at_300_K_per_cm3": 1.7e+21, "conduction_bottom_at": "zone-boundary point k = (0.5, 0, −0.5)", "distance_to_the_next_conduction_band_eV": 0.0, "hole_mass_mₑ": 17, "hole_masses_by_direction_mₑ": {"along b": 6.7, "at 13° from [101]": "over 50", "at 9° from [10−1]": "over 50"}, "hole_density_of_states_mass_mₑ": 20, "effective_density_of_valence_states_at_300_K_per_cm3": 2.3e+21, "valence_top_at": "near k = (0.4, 0, 0.2)", "distance_to_the_next_valence_band_eV": 0.0}, "ground_state": {"method": "r²SCAN+rVV10", "program": "dft", "energy_above_hull_meV_per_atom": 299, "magnetic_order": "none"}, "notes_on_the_results": {"notes": ["Electrons, whose edge lies at the zone-boundary point k = (0.5, 0, −0.5): 5.47 mₑ along b, 32.8 at 8° from [101] and 130 at 13° from [10−1], with a harmonic mean of 13.6. Their density-of-states mass, with all bands and valleys, is 16.6 mₑ. At the edge's own wavevector, the next band lies 0.08 eV higher. Among the states within 0.1 eV of the edge, that vertical distance falls to zero.", "Holes, whose edge lies at a point near k = (0.4, 0, 0.2): 6.73 mₑ along b, 61 at 13° from [101] and 120 at 9° from [10−1], with a harmonic mean of 17.3. Their density-of-states mass, with all bands and valleys, is 20.1 mₑ. At the edge's own wavevector, the next band lies 0.07 eV lower. Among the states within 0.1 eV of the edge, that vertical distance falls to zero.", "HSE06 puts the valence top at zone-boundary point k = (0.5, 0, −0.5), so the holes' masses may differ from these.", "The remaining notes are on the crystal's structure and ground state.", "Its volume ends 6% smaller than in the measured structure from which it began. The calculation leaves out thermal and zero-point expansion."], "on_the_method": {"known_error": "We have no test on crystals of molecules or on bands as narrow as its electrons' and holes', whose masses depend strongly on the functional, and whose real carriers often hop as small polarons."}}, "run_times": {"this_property": ["r²SCAN+rVV10 single point with band energies, 6 runs (38 atoms, 36 k-points): from 10 s (bands at 2 k-points) to 30 s (bands at 320 k-points) on 16 vCPUs (AMD EPYC), summing to 1.8 min.", "BoltzTraP2, band interpolation and Boltzmann transport (38 atoms, 9 bands, 404 irreducible k-points): 5 s on 4 vCPUs (AMD EPYC).", "Together these used 29 vCPU-minutes."]}}